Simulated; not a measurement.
{"formula": "VPd5Al", "space_group": "P4/mmm", "property": "altermagnetism and spin splitting", "method": {"name": "r²SCAN", "program": "dft", "known_error": "Its classing of a given order agreed with a second analysis for all 137 antiferromagnets in our tests, so it is as sure as the calculated order and structure."}, "notes": ["In the calculated order, spins are opposed in all of the V–V pairs at 3.94 Å and in none at 5.57 Å. The real crystal's pattern can be another.", "The remaining notes are on the crystal's structure and ground state.", "r²SCAN can give a metal moments that are too large, or that the real one lacks, and can choose the wrong order."], "values": {"is_altermagnet": false, "largest_spin_moment_within_a_sphere_μB": 1.66}, "structure": {"cell": {"a": 3.941, "c": 6.828}, "sites": [["V", "1a", 0, 0, 0], ["Pd", "1c", 0.5, 0.5, 0], ["Pd", "4i", 0, 0.5, 0.277], ["Al", "1d", 0.5, 0.5, 0.5]], "relaxed_in": "r²SCAN", "starting_structure": "a calculated one from the Alexandria database"}, "ground_state": {"method": "r²SCAN", "program": "dft", "energy_above_hull_meV_per_atom": 50, "magnetic_order": "antiferromagnetic"}, "notes_on_the_results": {"notes": ["It isn't an altermagnet, since a translation takes one spin's atoms to the other's, which makes the two spins' bands the same at every k-point. None of the orders that were searched is one."]}}